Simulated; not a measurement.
{"material": "Fm-3m HfN(100) on Pm-3m NdCd(110)", "family": "joints between two conductors", "design": {"substrate": "NdCd", "film": "HfN", "fit": 1}, "method": "One abrupt interface between two stoichiometric slabs in vacuum, at 0 K, with the film strained to the substrate. Indices are on the axes of each space group's standard setting. Each crystal was relaxed beforehand in r²SCAN+rVV10 in VASP. The learned potential PET-MAD ranked its faces and endings, and with D3 chose the arrangement, and but for magnetic metals and some other magnets set the film's thinning and inner displacements and each slab's far face, which DFT holds as they are. r²SCAN+rVV10 in our DFT code (PAW, 480 eV, dipole correction) relaxed up to 6 Å on each side of the interface, and the same atoms of each slab alone, for up to three pairs of endings. The values are those of the pair with the highest work of separation less the cost of its two cuts, which is the potential's less what the bare slabs gain in DFT.", "check_against_measurements": {"summary": "The works were compared with published values for 30 pairs. The 6 pairs of solid elements, whose values rest on estimated surface energies, were 0.27 J/m² off (root mean square), but the 24 of a metal on a carbide, nitride or boride, mostly measured as liquid drops and then raised by 28% (the median by which the solid metals' calculated surface energies exceed their liquids' measured surface tensions), were 1.3 J/m² too high on average, and their differences hardly beat predicting none (1.15 against 1.26 J/m²). The work functions of 41 faces, nearly all of elements, were 0.31 eV off, and 0.11 eV too low on average. Works between other compounds, and the distance, are unchecked. About a fifth of the library was added after this comparison: most of its magnets, ordered alloys and semimetals, every crystal of over 24 atoms, and those with Pr, Nd or a noble gas.", "properties": {"work of separation": {"bar": "missed, with an error in a change of 1.18 J/m², against a bar of 0.45 and 1.44 for predicting no change", "least_change_taken_as_resolved": "1.45 J/m²"}, "contact potential": {"bar": "missed, with an error in a change of 0.41 eV, against a bar of 0.30 and 0.82 for predicting no change", "least_change_taken_as_resolved": "0.45 eV"}}}, "warnings": ["The 4f electrons of Nd are held in the core, as for a trivalent atom, by pslibrary's PAW files with an added f projector that was set by agreement with VASP.", "Nothing tests how far the two crystals would react in time, or whether this interface could be grown. Other faces, endings or oxygen contents can give very different values."], "substrate": {"formula": "NdCd", "space_group": "Pm-3m", "lattice_lengths_A": [3.823, 3.823, 3.823], "face": "(110)", "cells_in_the_ending": 1, "outer_planes_before_relaxing": "NdCd, NdCd at 2.7 Å", "on_the_relaxed_bare_face": "each element's outermost atom lies at a depth of 0.0 Å for Nd and 0.0 Å for Cd", "bare_work_function_eV": 3.51}, "film": {"formula": "HfN", "space_group": "Fm-3m", "lattice_lengths_A": [4.514, 4.514, 4.514], "face": "(100)", "cells_in_the_ending": 1, "outer_planes_before_relaxing": "HfN, HfN at 2.3 Å", "on_the_relaxed_bare_face": "each element's outermost atom lies at a depth of 0.0 Å for N and 0.2 Å for Hf", "note": "The lattice lengths are the unstrained crystal's, and the bare levels the strained film's.", "bare_work_function_eV": 2.19}, "fit": "6 cells of HfN(100) on 3 of NdCd(110), with [011] along [1-11], in 62.0 Å² and 102 atoms; the film is strained by +3.7% and −2.2% in the plane and −0.1% along its normal", "values": {"work_of_separation_J_per_m2": 2.05, "shortest_distance_across_A": 2.66, "contact_potential_eV": -1.32}, "standard_errors": {}, "definitions": {"work_of_separation_J_per_m2": "The energy to part the interface into two relaxed slabs, with the film still strained.", "shortest_distance_across_A": "The shortest distance between an atom of the substrate and one of the film.", "contact_potential_eV": "The film's work function less the substrate's, on the bare faces that join."}, "search": ["the learned potential PET-MAD, with D3's dispersion, relaxed 32 placings, and has a work of separation of 1.90 J/m² for this one", "NdCd ends, before relaxing and in one cell of its face, in NdCd, NdCd at 2.7 Å", "HfN ends, before relaxing and in one cell of its face, in HfN, HfN at 2.3 Å", "the potential has no spin, and was given La in place of Nd"], "other_endings": [], "bonding": "shortest distance across 2.66 Å (N–Cd, the film's atom first); contacts within 1.17 times their covalent radii and 0.7 Å of both atoms' shortest: N–Nd 4.8 per nm² at 2.73–2.75 Å, Hf–Cd 11.3 per nm² at 3.15–3.35 Å, Hf–Nd 6.5 per nm² at 3.38–3.40 Å", "structure": {"cell_A": [[3.823, 5.406, 0.0], [-7.645, 5.406, 0.0], [0.0, 0.0, 38.4]], "symbols": "Nd Cd Nd Cd Nd Cd Nd Cd Nd Cd Nd Cd Nd Cd Nd Cd Nd Cd Nd Cd Nd Cd Nd Cd Nd Cd Nd Cd Nd Cd Hf N Hf N Hf N Hf N Hf N Hf N Hf N Hf N Hf N Hf N Hf N Hf N Hf N Hf N Hf N Hf N Hf N Hf N Hf N Hf N Hf N Hf N Hf N Hf N Hf N Hf N Hf N Hf N Hf N Hf N Hf N Hf N Hf N Hf N Hf N Hf N", "substrate_atoms": 30, "positions_from_the_learned_potential_A": [[-3.83, 5.4, 6.55], [-1.91, 8.11, 6.85], [-3.83, 8.11, 9.55], [-1.91, 5.41, 9.24], [-3.82, 5.41, 12.27], [-1.91, 8.11, 12.27], [-3.84, 7.93, 15.14], [-2.07, 5.18, 14.97], [-4.31, 4.65, 17.72], [-2.4, 7.44, 18.02], [3.82, 5.4, 6.55], [-5.73, 8.11, 6.85], [-0.01, 2.7, 9.55], [-5.73, 5.41, 9.24], [0.0, 0.0, 12.27], [-5.73, 8.11, 12.27], [0.12, 2.76, 15.21], [-5.76, 5.22, 14.82], [-7.1, 5.87, 17.72], [-5.22, 8.51, 18.03], [-0.0, 5.4, 6.55], [-1.91, 2.7, 6.85], [-0.01, 8.11, 9.55], [1.92, 5.41, 9.24], [0.0, 5.41, 12.27], [-1.91, 2.7, 12.27], [-0.05, 7.83, 15.18], [2.14, 5.37, 15.0], [0.01, 5.27, 17.68], [-1.89, 2.56, 18.08], [-4.43, 4.36, 31.66], [-2.84, 9.32, 31.85], [-2.84, 9.32, 29.51], [-4.43, 4.36, 29.53], [-4.44, 4.36, 27.26], [-2.84, 9.32, 27.26], [-2.84, 9.32, 25.02], [-4.44, 4.36, 25.02], [-4.43, 4.36, 22.76], [-2.84, 9.32, 22.72], [-2.85, 9.31, 20.49], [-4.41, 4.36, 20.5], [-1.89, 2.56, 31.66], [-0.29, 7.52, 31.85], [-0.29, 7.52, 29.51], [-1.89, 2.56, 29.53], [-1.89, 2.56, 27.26], [-0.3, 7.52, 27.26], [-0.3, 7.51, 25.02], [-1.89, 2.56, 25.05], [-1.89, 2.56, 22.82], [-0.3, 7.51, 22.7], [-0.28, 7.54, 20.45], [-1.89, 2.56, 20.67], [-6.98, 6.17, 31.66], [2.25, 5.72, 31.85], [2.25, 5.72, 29.51], [-6.98, 6.17, 29.53], [-6.99, 6.17, 27.26], [2.25, 5.72, 27.26], [2.25, 5.71, 25.02], [-6.98, 6.16, 25.02], [-7.0, 6.16, 22.76], [2.25, 5.71, 22.7], [2.24, 5.69, 20.47], [-7.01, 6.16, 20.5], [-2.52, 7.07, 31.66], [-4.75, 6.62, 31.85], [-4.75, 6.62, 29.51], [-2.52, 7.07, 29.53], [-2.53, 7.07, 27.26], [-4.76, 6.62, 27.26], [-4.76, 6.61, 25.02], [-2.52, 7.07, 25.05], [-2.52, 7.07, 22.81], [-4.76, 6.61, 22.72], [-4.75, 6.62, 20.49], [-2.54, 7.08, 20.63], [0.03, 5.26, 31.66], [-2.2, 4.81, 31.85], [-2.21, 4.81, 29.51], [0.02, 5.26, 29.53], [0.02, 5.27, 27.26], [-2.21, 4.81, 27.26], [-2.21, 4.82, 25.02], [0.02, 5.26, 25.02], [0.02, 5.26, 22.75], [-2.2, 4.82, 22.7], [-2.19, 4.83, 20.47], [0.02, 5.26, 20.46], [-5.07, 8.87, 31.66], [0.34, 3.01, 31.85], [0.34, 3.01, 29.51], [-5.07, 8.87, 29.53], [-5.07, 8.87, 27.26], [0.34, 3.01, 27.26], [0.34, 3.01, 25.02], [-5.07, 8.87, 25.05], [-5.08, 8.86, 22.81], [0.34, 3.01, 22.7], [0.32, 2.98, 20.45], [-5.06, 8.85, 20.63]], "relaxed_positions_A": [[-3.83, 5.4, 6.55], [-1.91, 8.11, 6.85], [-3.83, 8.11, 9.55], [-1.91, 5.41, 9.24], [-3.82, 5.41, 12.27], [-1.91, 8.11, 12.27], [-3.83, 8.02, 15.03], [-2.08, 5.26, 14.98], [-4.24, 4.71, 17.65], [-2.37, 7.53, 17.83], [3.82, 5.4, 6.55], [-5.73, 8.11, 6.85], [-0.01, 2.7, 9.55], [-5.73, 5.41, 9.24], [0.0, 0.0, 12.27], [-5.73, 8.11, 12.27], [0.04, 2.75, 14.99], [-5.73, 5.3, 14.79], [-7.2, 5.88, 17.65], [-5.25, 8.48, 17.85], [-0.0, 5.4, 6.55], [-1.91, 2.7, 6.85], [-0.01, 8.11, 9.55], [1.92, 5.41, 9.24], [0.0, 5.41, 12.27], [-1.91, 2.7, 12.27], [-0.03, 7.89, 15.0], [2.08, 5.38, 14.99], [0.01, 5.29, 17.62], [-1.9, 2.59, 17.89], [-4.44, 4.38, 31.55], [-2.85, 9.33, 31.74], [-2.85, 9.33, 29.4], [-4.44, 4.38, 29.42], [-4.44, 4.38, 27.15], [-2.85, 9.33, 27.15], [-2.85, 9.33, 24.89], [-4.45, 4.37, 24.92], [-4.43, 4.38, 22.63], [-2.85, 9.35, 22.59], [-2.86, 9.32, 20.37], [-4.42, 4.39, 20.38], [-1.89, 2.57, 31.55], [-0.3, 7.53, 31.74], [-0.3, 7.53, 29.4], [-1.89, 2.57, 29.42], [-1.9, 2.57, 27.15], [-0.3, 7.53, 27.15], [-0.31, 7.52, 24.89], [-1.9, 2.57, 24.94], [-1.9, 2.58, 22.68], [-0.3, 7.53, 22.58], [-0.29, 7.56, 20.33], [-1.9, 2.58, 20.55], [-6.99, 6.18, 31.55], [2.25, 5.73, 31.74], [2.25, 5.73, 29.4], [-6.99, 6.18, 29.42], [-6.99, 6.18, 27.15], [2.24, 5.73, 27.15], [2.24, 5.72, 24.89], [-6.99, 6.18, 24.92], [-7.01, 6.17, 22.63], [2.24, 5.73, 22.58], [2.22, 5.71, 20.34], [-7.02, 6.17, 20.38], [-2.53, 7.08, 31.55], [-4.76, 6.63, 31.74], [-4.76, 6.63, 29.4], [-2.53, 7.08, 29.42], [-2.53, 7.08, 27.15], [-4.76, 6.63, 27.15], [-4.76, 6.63, 24.89], [-2.53, 7.08, 24.94], [-2.53, 7.08, 22.68], [-4.77, 6.62, 22.59], [-4.75, 6.65, 20.38], [-2.54, 7.11, 20.52], [0.02, 5.28, 31.55], [-2.21, 4.83, 31.74], [-2.21, 4.83, 29.4], [0.02, 5.28, 29.42], [0.02, 5.28, 27.15], [-2.21, 4.83, 27.15], [-2.21, 4.83, 24.89], [0.01, 5.28, 24.92], [0.01, 5.28, 22.63], [-2.21, 4.83, 22.58], [-2.2, 4.85, 20.34], [0.01, 5.28, 20.34], [-5.08, 8.88, 31.55], [0.34, 3.02, 31.74], [0.33, 3.02, 29.4], [-5.08, 8.88, 29.42], [-5.08, 8.88, 27.15], [0.33, 3.02, 27.15], [0.34, 3.03, 24.89], [-5.09, 8.88, 24.94], [-5.09, 8.88, 22.69], [0.33, 3.02, 22.58], [0.32, 3.0, 20.33], [-5.08, 8.86, 20.52]], "largest_force_eV_per_A": 0.019}, "run_times": ["structure search with the learned potential PET-MAD and D3 (102 atoms): 140 s on 16 vCPUs (AMD EPYC).", "r²SCAN+rVV10 relaxation of a slab in our DFT code, 3 runs (30 to 102 atoms): 81 to 456 s each on 16 vCPUs (AMD EPYC, Intel Xeon).", "r²SCAN+rVV10 single point of a slab in our DFT code, 3 runs (30 to 102 atoms): 35 to 293 s each on 16 vCPUs (AMD EPYC)."]}